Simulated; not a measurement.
{"material": "amorphous Sb₄₈Te₂₉Se₂₃", "nominal_atomic_percent": {"Sb": 48.0, "Se": 23.0, "Te": 29.0}, "how_its_cells_were_made": "A learned potential (a NEP) cooled 6 melts of about 100 atoms (starting temperature 1200 K) at 0.7 to 2.1 K/ps, under 0.3 GPa, and another, PET-MAD, annealed them. VASP, in r²SCAN+rVV10 without spin, then relaxed each glass's atoms and volume at 0 K. The melts were cooled under a load, which was chosen to bring six trial glasses near their measured densities. So fast a quench leaves more disorder than a real glass has, and the composition may really crystallise or unmix.", "cell": "Number 3 of 6. One cell's values scatter about the glass's.", "atoms_in_the_cell": {"Sb": 48, "Se": 23, "Te": 29}, "structure": {"method": "A learned potential's quench, last relaxed in r²SCAN+rVV10 by our DFT code.", "cubic_cell_side_angstrom": 14.869, "positions_angstrom": {"Sb": [[11.55, 12.85, 2.33], [6.01, 5.55, 2.35], [9.96, 12.94, 4.78], [11.13, 7.33, 13.12], [13.13, 5.25, 13.8], [9.25, 14.52, 10.71], [0.06, 2.99, 7.94], [10.01, 14.78, 7.95], [3.48, 13.72, 11.11], [13.92, 0.57, 6.7], [0.96, 8.95, 7.03], [3.15, 9.29, 12.45], [11.01, 4.15, 10.11], [7.52, 1.95, 10.2], [11.51, 1.59, 13.29], [3.5, 12.28, 7.16], [0.14, 5.9, 5.24], [9.84, 12.46, 14.86], [0.02, 10.4, 11.03], [5.23, 10.43, 5.58], [0.64, 12.31, 1.56], [10.7, 10.67, 8.4], [2.38, 5.25, 11.04], [11.2, 9.27, 4.5], [6.49, 14.52, 5.81], [3.47, 1.5, 7.35], [3.58, 1.64, 14.24], [7.12, 8.48, 11.11], [13.91, 6.61, 9.76], [7.49, 12.29, 10.13], [1.9, 2.95, 2.74], [4.99, 4.92, 7.53], [7.74, 7.35, 6.45], [8.99, 2.66, 7.75], [12.8, 0.6, 2.36], [13.56, 4.62, 3.05], [7.85, 9.11, 0.21], [8.46, 4.46, 1.25], [12.42, 12.99, 12.08], [2.06, 6.27, 0.3], [10.39, 7.16, 2.63], [1.94, 10.26, 3.29], [4.19, 7.76, 8.63], [4.88, 12.37, 14.63], [4.92, 6.16, 14.57], [6.82, 2.6, 5.86], [7.26, 2.4, 14.42], [6.05, 0.96, 1.9]], "Se": [[5.63, 10.17, 12.46], [5.2, 3.82, 13.36], [8.0, 5.3, 4.99], [13.22, 10.97, 2.56], [1.93, 3.31, 6.1], [13.98, 12.66, 10.01], [11.65, 3.42, 0.2], [8.94, 10.59, 4.28], [4.55, 2.86, 2.92], [14.24, 8.35, 4.9], [6.33, 9.31, 8.73], [4.41, 6.87, 11.31], [1.47, 3.03, 0.15], [4.13, 3.59, 9.54], [3.74, 8.34, 5.86], [10.31, 9.62, 0.74], [13.18, 3.73, 11.51], [4.29, 11.35, 3.33], [10.86, 6.77, 10.58], [9.18, 3.4, 11.8], [13.65, 9.11, 8.79], [1.48, 6.09, 8.74], [8.42, 11.7, 7.71]], "Te": [[7.01, 8.19, 2.73], [13.05, 10.5, 13.22], [3.14, 14.05, 1.27], [2.39, 5.83, 3.12], [0.37, 14.45, 3.43], [5.82, 14.3, 12.81], [2.21, 1.24, 11.81], [3.74, 14.49, 5.1], [9.24, 10.31, 11.46], [12.39, 0.86, 9.09], [2.78, 10.23, 9.29], [13.75, 14.72, 13.96], [1.04, 11.59, 5.84], [9.74, 0.52, 0.49], [13.14, 7.02, 1.62], [12.97, 5.03, 7.27], [3.17, 8.92, 0.55], [8.28, 2.05, 3.43], [8.48, 6.41, 13.82], [2.01, 12.06, 12.93], [5.85, 14.46, 8.53], [7.4, 5.64, 8.75], [11.74, 1.38, 4.92], [7.35, 12.16, 1.37], [1.48, 14.86, 8.64], [0.43, 7.35, 12.36], [10.98, 4.76, 4.15], [12.13, 12.09, 6.36], [10.51, 7.98, 7.03]]}}, "density": {"method": "The volume that VASP's r²SCAN+rVV10 gave after the learned potential's quench.", "known_error": "It was about 4% under the measured density in 32 chalcogenide glasses and films.", "g_per_cm3": 5.74}, "thermal_conductivity": {"method": "Calculated by the harmonic theory of Allen and Feldman, in r²SCAN+rVV10 without spin, by our plane-wave PAW DFT code. That relaxed the cell's atoms again at its volume, to 0.003 eV/Å, and found its force constants by perturbation theory, at 300 eV and Γ. They were interpolated to 4×4×4 wavevectors. The long-ranged forces of the Born charges are left out in this cell, where the filled and empty levels at that k-point, which may be a defect's, lie within 0.5 eV, and the levels there are smeared by 0.05 eV. A mode's diffusivity sums its couplings to the others by the heat flux, and we gave that sum's delta function a Gaussian's standard deviation of 0.29 meV, which is four spacings of the lower half of the modes. The modes have Bose–Einstein statistics, and the structure is frozen at every temperature. Anharmonicity, the long free paths of sound waves, any electrons' heat and a film's interfaces are left out.", "known_error": "It usually reads low, and it failed its check on changes. For about 35 chalcogenide glasses and films at room temperature, it gave a median of about 0.75 of the measured value, and 0.6 to 1.15 for eight in ten. Most bulk selenides read about 0.7, as did Ge₂Sb₂Te₅, the best-measured film, while one laboratory's films and two Te-rich glasses mostly read high. It followed the changes among bulk Ge–Ga–Se glasses, but among like tellurides it did worse than assuming none. Other temperatures are unchecked, and many such glasses soften or crystallise below 600 K.", "at_300_k_w_per_m_k": 0.169, "along_x_y_and_z_at_300_k_w_per_m_k": [0.162, 0.183, 0.161], "by_temperature_w_per_m_k": {"100 K": 0.157, "150 K": 0.164, "200 K": 0.167, "250 K": 0.168, "300 K": 0.169, "400 K": 0.169, "500 K": 0.17, "600 K": 0.17}}, "notes_on_the_results": {"remarks": ["1 of the 6 melts showed Bragg peaks at first, and ended amorphous only when cooled again, faster."]}, "run_times": ["r²SCAN+rVV10 relaxation, perturbation theory and Allen–Feldman sums in our DFT code (100 atoms): 3,549 s on 16 vCPUs (AMD EPYC)."]}